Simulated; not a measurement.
{"formula": "Pb4Zr3TiO12", "space_group": "P1", "property": "Seebeck coefficient against doping and temperature", "of": {"carriers": "electrons"}, "method": {"name": "Boltzmann equation at a constant relaxation time, on r²SCAN's bands with spin–orbit coupling", "program": "The DFT code and BoltzTraP2 26.3.1", "known_error": "In our only tests with gaps over 1 eV in r²SCAN, on three oxides and TiCoSb, whose gaps reach 2.2 eV, it fell short of all 14 measured coefficients, typically by a third. Our checks add no k-points between the lines that a note describes, so a value can occasionally be off by several times what they show, above all where many bands cross near an edge, as in a supercell."}, "notes": ["Each mass is that of one parabolic band with as many electrons and the same conductivity or Seebeck coefficient.", "The values without an axis are for grains of all orientations side by side. In so low a symmetry the axes are the conductivity's principal ones, which are found anew at each doping and temperature.", "While one sign of carrier conducts, the coefficient depends on how the relaxation time changes with energy, and not on its length. The second set of values has scattering in proportion to the density of states, which in doped crystals missed measurements by more, nearly always falling short, and sometimes had the wrong sign.", "The highest power factor is sought among the dopings of 10¹⁷ to 10²¹ per cm³ that give the coefficient the carriers' own sign, and leave the Fermi level within 0.5 eV of the gap.", "Doping only moves the Fermi level in the static crystal's bands, which is crude at 10²¹ per cm³. Phonon drag and polarons are left out, and whether the crystal can be so doped or so heated isn't calculated.", "The remaining notes are on the crystal's structure and ground state.", "In a wide-gap oxide of Ti, V, Nb, Ta, Mo or W, the gap in r²SCAN is typically 0 to 15% below the measured edge of absorption, by our tests.", "With spin–orbit coupling a gap in r²SCAN is usually too narrow, so it needn't be nearer the real one than the gap without."], "structure": {"cell": {"a": 5.81, "b": 5.876, "c": 10.075, "alpha": 73.4, "beta": 90.15, "gamma": 60.12}, "sites": [["Pb", "1a", 0, 0, 0], ["Pb", "1a", 0.2376, 0.5019, 0.7444], ["Pb", "1a", 0.4798, 0.0087, 0.476], ["Pb", "1a", 0.7277, 0.5178, 0.2364], ["Zr", "1a", 0.1369, 0.6946, 0.3721], ["Zr", "1a", 0.6442, 0.6903, 0.8777], ["Zr", "1a", 0.892, 0.1885, 0.6255], ["Ti", "1a", 0.3901, 0.1994, 0.1219], ["O", "1a", 0.0122, 0.8871, 0.5159], ["O", "1a", 0.0321, 0.3847, 0.0228], ["O", "1a", 0.0361, 0.3901, 0.4848], ["O", "1a", 0.2971, 0.8864, 0.7402], ["O", "1a", 0.3059, 0.9024, 0.2602], ["O", "1a", 0.3111, 0.3876, 0.2541], ["O", "1a", 0.5038, 0.9061, 0.0148], ["O", "1a", 0.5144, 0.39, 0.5116], ["O", "1a", 0.5263, 0.3901, -0.0004], ["O", "1a", 0.7748, 0.9036, 0.2382], ["O", "1a", 0.8227, 0.8853, 0.7706], ["O", "1a", 0.82, 0.3858, 0.7708]], "relaxed_in": "r²SCAN", "starting_structure": "a calculated one from the Materials Project"}, "values": {"net_doping_per_cm3": [1e+18, 1e+19, 1e+20, 1e+21], "seebeck_coefficient_microvolt_per_K": {"300 K": [-576, -382, -212, -80], "600 K": [-706, -508, -314, -138], "900 K": [-764, -566, -369, -180]}, "seebeck_coefficient_with_scattering_by_density_of_states_microvolt_per_K": {"300 K": [-430, -235, -74, -12], "600 K": [-581, -383, -193, -48], "900 K": [-663, -465, -270, -96]}, "seebeck_coefficient_by_axis_microvolt_per_K": {"best conducting": {"300 K": [-593, -399, -227, -90], "600 K": [-716, -518, -323, -142], "900 K": [-765, -567, -369, -177]}, "second": {"300 K": [-553, -360, -195, -67], "600 K": [-694, -496, -303, -135], "900 K": [-762, -564, -368, -184]}, "third": {"300 K": [-580, -385, -208, -71], "600 K": [-700, -502, -308, -135], "900 K": [-764, -566, -369, -183]}}, "conductivity_over_relaxation_time_1e18_per_ohm_m_s": {"300 K": [0.027, 0.26, 2.3, 15], "600 K": [0.015, 0.15, 1.4, 11], "900 K": [0.01, 0.1, 0.98, 8.3]}, "conductivity_over_relaxation_time_by_axis_1e18_per_ohm_m_s": {"best conducting": {"300 K": [0.034, 0.34, 3.1, 23], "600 K": [0.022, 0.22, 2.1, 17], "900 K": [0.015, 0.15, 1.5, 12]}, "second": {"300 K": [0.029, 0.28, 2.3, 13], "600 K": [0.014, 0.14, 1.3, 9.6], "900 K": [0.0092, 0.091, 0.89, 7.4]}, "third": {"300 K": [0.017, 0.17, 1.5, 8.6], "600 K": [0.0093, 0.092, 0.88, 6.5], "900 K": [0.0061, 0.061, 0.59, 4.9]}}, "fermi_level_above_the_conduction_band_bottom_eV": {"300 K": [-0.09, -0.03, 0.03, 0.13], "600 K": [-0.29, -0.17, -0.04, 0.1], "900 K": [-0.51, -0.33, -0.15, 0.05]}, "conductivity_mass_in_electron_masses": {"300 K": [1.1, 1.1, 1.2, 1.9], "600 K": [1.9, 1.9, 2.0, 2.6], "900 K": [2.8, 2.8, 2.9, 3.4]}, "seebeck_mass_in_electron_masses": {"300 K": [1.9, 1.9, 2.3, 2.8], "600 K": [2.6, 2.6, 2.6, 2.7], "900 K": [2.7, 2.7, 2.7, 2.7]}, "highest_power_factor_over_relaxation_time_1e10_W_per_m_K2_s": {"300 K": 12, "600 K": 22, "900 K": 27}, "doping_at_that_power_factor_per_cm3": {"300 K": 3e+20, "600 K": 6e+20, "900 K": 9e+20}, "seebeck_coefficient_at_that_power_factor_microvolt_per_K": {"300 K": -141, "600 K": -174, "900 K": -186}, "gap_of_these_bands_eV": 3.07}, "ground_state": {"method": "r²SCAN", "program": "dft", "energy_above_hull_meV_per_atom": 35, "magnetic_order": "none"}, "notes_on_the_results": {"notes": ["The bands have a gap of 3.07 eV, against a gap of 3.17 eV without spin–orbit coupling.", "Within 0.3 eV of their bottom, the conduction bands have minima at the zone-boundary point k = (0, 0.5, 0) (one valley), at the zone-boundary point k = (0.5, 0.5, 0.5) (one valley, 0.03 eV higher), at Γ (one valley, 0.04 eV higher), at the zone-boundary point k = (0.5, 0, −0.5) (one valley, 0.06 eV higher) and further off at other points. Here k is in the reciprocal axes of the conventional cell. Valleys with a barrier of under 15 meV between them count as one. Where two bands cross, the interpolation can make the crossing look like a valley.", "The sums count the calculated bands' states within 1.2 eV of the band edges, with BoltzTraP2's limit on the Fermi function's argument (fd._FD_XMAX) set to 60. For the second set, our script finds the mean squared velocity at each energy in bins of 0.005 meV, on up to eight randomly shifted k-meshes.", "BoltzTraP2 interpolated the bands from 1,600 k-points that symmetry leaves distinct, and misses further points near the edges by about 1 meV. The crystal's lattice planes lie up to 9.5 Å apart, so each k-point near a band edge was put on a line of 12 across the zone, at right angles to those planes. As a check, the sums were repeated with lines of half as many, and with a Fourier series that is smoother from one line to the next, each time with other random shifts. That changes the given tables of Seebeck coefficients and conductivities by 1% or less, with a coefficient's size taken as at least 86 μV/K and at most 500."]}, "run_times": {"this_property": ["r²SCAN+SOC single point with band energies, 9 runs (20 atoms, 32 k-points): from 1.8 min (bands at 85 k-points) to 9.3 min (bands at 215 k-points) on 16 vCPUs, summing to 38 min.", "BoltzTraP2, band interpolation and Boltzmann transport, 3 runs (20 atoms, 32 bands): from 39 s to 69 s (both of those: 1,600 irreducible k-points) on 4 vCPUs, summing to 2.6 min.", "BoltzTraP2, band interpolation and search for valleys (20 atoms, 32 bands, 532 irreducible k-points): 8 s on 4 vCPUs (AMD EPYC).", "Together these used 10 vCPU-hours."]}}